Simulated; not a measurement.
{"formula": "MgCd3O4", "space_group": "P-43m", "property": "point defect", "of": {"defect": "In on Cd's site"}, "method": {"name": "HSE06 supercell at one k-point, with the atoms held where r²SCAN left them after a search in PBEsol, and corrected for its size", "program": "VASP 6.6.1, with our DFT code for the band gap and the permittivities, and pydefect 0.10.1 for the correction"}, "notes": ["Charges from +1 to −1 were calculated, in a supercell of 64 atoms whose images lie 9.9 Å apart. There, at one mean-value k-point, away from Γ, VASP relaxed ten defect structures with PBEsol, and then, with r²SCAN, the best at each charge that the defect held. A relaxation stops, often at its first step in the second functional, once it is predicted to gain under 4 meV more in the first or 8 meV in the second, and that gain is counted. One that runs out of steps may have up to 50 meV left. The size correction (after Kumagai and Oba) uses a static permittivity of 9.4.", "Only the nearest neighbours are listed, so longer bonds may be left out.", "A shallow level's depth isn't the hybrid's own, since the model takes its mass and permittivity from the study in r²SCAN.", "The remaining notes are on the crystal's structure and ground state.", "The gap of an oxide of Zn, Cd, In or tetravalent Sn in r²SCAN is often half the real one."], "caution": "Some of these results are doubtful; see the notes after them.", "structure": {"cell": {"a": 4.938}, "sites": [["Mg", "1a", 0, 0, 0], ["Cd", "3c", 0, 0.5, 0.5], ["O", "4e", 0.2315, 0.2315, 0.2315]], "relaxed_in": "r²SCAN", "starting_structure": "a calculated one from the Alexandria database"}, "values": {"host_band_gap_eV": 1.83, "stable_charges": [1, 0], "transition_levels": [{"charges": "+1/0", "above_valence_band_eV": 1.8, "below_conduction_band_eV": 0.03, "kind": "shallow donor"}]}, "ground_state": {"method": "r²SCAN", "program": "our DFT code", "energy_above_hull_meV_per_atom": 110, "magnetic_order": "none"}, "notes_on_the_results": {"notes": ["VASP then ran HSE06 on two of the defect's structures and on the perfect cell, with the atoms held. Those are the states that were stable in r²SCAN or might become so, and the hybrid hasn't tested any other charge. The valence-band top is the perfect cell's highest level, moved by r²SCAN's step from its k-point to the true top, and the gap of 1.8 eV is HSE06's by our DFT code.", "As the Fermi level rises through the gap, the defect's charge goes from +1 to 0. (+1/0) is shallow: no deeper state of its electron was found, and a hydrogen-like model with a calculated band mass of 0.19 free-electron masses binds it by roughly 0.029 eV. No negative state was found to be stable in the gap.", "Counting from the valence-band top, the study from r²SCAN's energies, in the same gap, has (+1/0) shallow, about 0.029 eV from the conduction-band bottom by a hydrogen-like model.", "At a charge of +1, it has 4 O at 2.06 Å, where Cd had 4 O at 2.20 Å.", "In HSE06 some of the charge is in a band at a charge of 0, so that state is left out.", "At a charge of −1 the extra electrons spread widely from each of the search's usual starting structures that settled in PBEsol, whose conduction band lies too low. So four distorted starting structures were relaxed again at a k-point where that band lies 1.30 eV higher. None gave a settled structure with those electrons localised in the gap. A DX centre isn't ruled out.", "These further numbers aren't settled. A state at a charge of 0 isn't counted, since some of the charge is in a band. If it is counted, then by HSE06's own states, at +1 and 0, (+1/0) lies 0.49 eV inside the conduction band. The energy of so spread an electron depends on the cell. At its one k-point, the perfect crystal's lowest empty level lies 0.82 eV above the conduction-band bottom, and the electron gains up to 0.14 eV by exchange with itself.", "The remaining notes are on the crystal's structure and ground state.", "Another structure of this formula, one built by analogy with a form of CaCd₃O₄, in space group Cmmm, lies 49 meV per atom below the crystal."], "on_the_method": {"known_error": "Twenty donors' levels were 0.13 eV from measured ones on average, but the eight deeper than 0.1 eV were 0.3 off and the worst 1.2."}}, "run_times": {"this_property": ["Our DFT code, r²SCAN single point (8 atoms, 5×5×5 k-mesh): 4 s on 4 vCPUs (AMD EPYC 9R45).", "Our DFT code, HSE06 single point (8 atoms, 128 k-points): 15 s on 16 vCPUs (AMD EPYC).", "Our DFT code, HSE06 single point with band energies (8 atoms, 128 k-points, bands at 1 k-point): 24 s on 16 vCPUs (AMD EPYC).", "Our DFT code, r²SCAN single point with band energies (8 atoms, 256 k-points, bands at 4 k-points): 8 s on 4 vCPUs (AMD EPYC).", "Our DFT code, r²SCAN DFPT Γ-point phonons, permittivity and Born charges with their ground state (8 atoms, 256 k-points, further k-points of its own for the field's response): 47 s on 16 vCPUs (AMD EPYC).", "pydefect, finite-size charge corrections, 10 runs: 2 to 3 s each on 4 vCPUs, summing to 22 s.", "Its runs, timed or not, include those on the perfect crystal, and the semilocal search for the defect's structures."]}}